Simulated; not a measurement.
{"defect": "Si in place of Hf", "place": "3.0 Å from the electrode's outer plane at interface 1", "stack": "amorphous HfO₂ between TaN(001) electrodes with 4.8 more O per nm²", "series": ["Si in place of the oxide's cation, in a stack of amorphous HfO₂ between TaN(001) electrodes with 4.8 more O per nm², by its depth", "Impurities in place of the oxide's cation at interface 1, in a stack of amorphous HfO₂ between TaN(001) electrodes with 4.8 more O per nm², by the element", "Si in place of the oxide's cation at the interface, for amorphous HfO₂ between electrodes, by the electrode"], "model": "The clean cell has 313 atoms and an area of 126 Å², with sides of 11.2 and 11.2 Å. It repeats the electrode and the oxide with no vacuum, so it's a shorted capacitor with two interfaces, whose outer planes of metal are 19.8 Å apart. The electrode is 5 atomic planes of stoichiometric rock-salt TaN(001). It has r²SCAN's lattice. The oxide has 6 O atoms beyond its formula for each interface. So thin a glass lies partly in layers along the electrodes. The learned potential PET-MAD melted the oxide and cooled it over 19 ps to its bulk's density, with springs that kept the electrode whole and the layers from mixing. r²SCAN took the lowest of 3 such stacks, tried 14 local disturbances on it (none of the last round lowered it by over 0.06 eV), and relaxed its atoms and period. It is one model, and a real interface has many structures. A barrier comes from a straight line through the oxide's inner potentials, extended towards the metal, though in a glass they can bend. ", "method": "Plane-wave PAW DFT, with waves that fade out about a cutoff of 510 eV and end at 561, a shifted 2×2×1 k-mesh and 0.2 eV of Gaussian smearing, extrapolated to none. The meta-GGA r²SCAN relaxed all the atoms. The screened hybrid HSE06, the meta-GGA LAK and the GGA PBEsol are single points on its structures. Each functional's last run had a search for lower electronic states, and a free spin unless a note says otherwise. A hybrid gives the oxide the widest gap of these, and is the least suited to the metal. The learned potential PET-MAD relaxed 15 starts at this site. r²SCAN relaxed 3 of the resulting forms. Before r²SCAN's lowest form was chosen, another learned potential relaxed 64 distortions of the best so far, which gave no new form to try. The lattice is the clean stack's. Every formation energy includes r²SCAN's step to a 4×4×1 mesh, which is +0.01 eV. The oxide's band edges are its bulk's in the same functional, lined up by the potential at its inner atoms. A glass's lie in the tails of its bands. The cell is neutral, so any charge on the defect comes from the electrodes, whose Fermi level sets it. Every value is for this cell's 8.0 × 10¹³ defects per cm², with no correction to a lone defect. Inside the oxide that density favours smaller charges, lowers a positive defect's levels and raises a negative one's. No value has vibrations or temperature.", "known_errors": "Against 10 measured barriers for electrons, in stacks with stoichiometric interfaces, HSE06 was 1.34 eV off on average (42% of their size), mostly too low. That failed our check, as it did no better between like cases than predicting no change. Against 8 measured barriers for electrons, in stacks with oxidised interfaces, HSE06 was 0.80 eV off on average (25% of their size), mostly too low. That failed our check, as it did no better between like cases than predicting no change. A defect's shift of the barrier had the measured sign in 9 of 9 cases in HSE06, as a median over sites, though 7 of those medians were under 0.1 eV. No formation energy or size of a shift was checked. Where this model's barriers differ from a real gate's, a defect inside the oxide can take another charge there, and its energy differs by about its charge times that. In r²SCAN, doubling the cell's area (at one k-point) lowered the formation energies of charged defects inside the oxide by 0.07 to 0.21 eV in HfO₂ (four cases, averaging 3.5% of their mean size) and by 0.4 to 0.5 eV in SiO₂ (three, 23%). It moved two in amorphous Al₂O₃ by −0.1 and +0.7 eV, the second of which had rebuilt the small cell's glass, and two at an interface by up to 0.06 eV. A harder search, from other random starts, agreed within 0.02 eV in 22 of 23 sampled cases, and lowered one O vacancy in a glass by 1.4 eV (23%). Both used only PET-MAD. Further starts from another learned potential lowered 5 of 50 cases by over 0.1 eV, by a median of 0.4 eV (19%) and up to 4.8, and the method says whether this case had those. No search annealed, so a lower form can still be missed, above all in a glass.", "notes": ["In r²SCAN the bonding also changed over 5 Å from the defect (Hf299–O312), which is particular to this model, and the bands' shifts include that dipole.", "The barrier's shift is this form's, and not the defect's in general. In r²SCAN another form, in which no atom has left its site, is 0.31 eV higher, and at this cell's density shifts it by −0.01 eV instead of −0.11."], "conventions": "A formation energy exchanges atoms with Si and hcp Hf. A solid element has its r²SCAN structure and no spin, and a hybrid's energy for a metal is a doubtful zero. Edges and peaks count from the Fermi level, and the near atoms' places from the defect, with z rising through the oxide from interface 1 to 2. The barrier runs from the Fermi level to the oxide's conduction edge. The bands' shift fades towards a far electrode because the two are shorted. The barrier's shift follows that of the bands back to the nearer interface, and a positive one raises the electrode's effective work function. A peak is one in the density of Kohn–Sham states on the oxide's atoms near the defect, between −5 and +2.8 eV, and isn't a charge transition level. An orbital of both spins that lay wholly on those atoms would count as two states.", "the_site_in_the_clean_stack_in_r²SCAN": [{"atom": "Hf194", "bonds_angstrom": ["O 2.02", "O 2.15", "O 2.15", "O 2.16", "O 2.20", "O 2.21", "N 2.49"], "bader_charge": 2.72}], "formation_energy_eV": {"HSE06": 3.22, "LAK": 3.35, "r²SCAN": 3.31, "PBEsol": 3.06}, "electron_barrier_of_the_clean_interface_eV": {"HSE06": 1.71, "LAK": 1.32, "r²SCAN": 1.32, "PBEsol": 1.1}, "shift_of_that_barrier_eV": {"HSE06": -0.12, "LAK": -0.12, "r²SCAN": -0.11, "PBEsol": -0.1}, "agreement_of_the_functionals": {"formation_energy": "the same sign in all, with a spread of 0.29 eV, or 9% of its mean size", "shift_of_the_barrier": "the same sign in all, with a spread of 0.02 eV, or 18% of its mean size"}, "relaxed_structure": {"r²SCAN": {"bonds_angstrom": {"Si314": {"O169": 1.6, "O168": 1.64, "O304": 1.66, "O294": 1.68}}, "new_bonds_between_host_atoms_angstrom": {"Hf163–O303": 2.73, "Hf180–O306": 2.41, "Hf292–O307": 2.47, "Hf299–O312": 2.44}, "broken_bonds_angstrom": {"Hf163–O212": 3.76, "O169–Hf239": 3.12}, "largest_move_of_a_host_atom_angstrom": {"within 5 Å": 0.92, "beyond": 0.43}, "near_atoms_angstrom": {"Si314": [0.0, 0.0, 0.0], "O169": [1.03, 1.04, 0.66], "O168": [-0.83, -0.46, 1.34], "O304": [0.71, -1.26, -0.81], "O294": [-1.39, 0.38, -0.86], "Hf270": [-2.74, -0.73, 0.55], "N108": [0.36, 1.02, -2.9], "Ta118": [0.79, -1.13, -3.03], "O290": [2.66, 1.64, -1.23], "Ta119": [-1.68, 0.53, -3.08], "Hf163": [2.01, 2.17, 1.96], "O305": [0.25, 3.39, -1.13], "O259": [0.36, -2.31, 2.74], "Hf292": [1.32, -3.39, -0.39], "N114": [-1.34, -1.67, -2.99], "Hf180": [-0.77, -0.83, 3.51], "O236": [2.54, -2.57, 1.13]}}}, "other_minima_without_the_electronic_search": {"r²SCAN": [{"eV_higher": 0.31, "bonded_to": "four O and one N"}]}, "electrons": {"HSE06": {"oxide_edges_nearest_the_defect_in_the_clean_stack_eV": {"valence": -3.86, "conduction": 1.7}, "those_edges_as_the_layer_of_defects_shifts_them_eV": {"valence": -3.97, "conduction": 1.59}, "peaks_that_it_adds_in_that_gap": "none found", "bader_electrons_gained_by_the_electrode": -0.06, "bader_charges": {"Si314": 3.29, "O169": -1.52, "O168": -1.53, "O304": -1.55, "O294": -1.54}, "their_changes_from_the_clean_stack": {"O169": -0.24, "O168": -0.16, "O304": -0.19, "O294": -0.17}, "spin_on_the_near_atoms_muB": 0.0, "shift_of_the_oxide's_bands_eV_by_distance_from_that_interface": {"5 Å": -0.11, "7 Å": -0.06, "10 Å": -0.08, "13 Å": -0.02, "16 Å": -0.01}}, "LAK": {"oxide_edges_nearest_the_defect_in_the_clean_stack_eV": {"valence": -3.28, "conduction": 1.31}, "those_edges_as_the_layer_of_defects_shifts_them_eV": {"valence": -3.39, "conduction": 1.2}, "peaks_that_it_adds_in_that_gap": "none found", "bader_electrons_gained_by_the_electrode": -0.07, "bader_charges": {"Si314": 3.34, "O169": -1.54, "O168": -1.55, "O304": -1.57, "O294": -1.56}, "their_changes_from_the_clean_stack": {"O169": -0.25, "O168": -0.17, "O304": -0.2, "O294": -0.18}, "spin_on_the_near_atoms_muB": 0.0, "shift_of_the_oxide's_bands_eV_by_distance_from_that_interface": {"5 Å": -0.11, "7 Å": -0.06, "10 Å": -0.08, "13 Å": -0.03, "16 Å": -0.01}}, "r²SCAN": {"oxide_edges_nearest_the_defect_in_the_clean_stack_eV": {"valence": -3.13, "conduction": 1.31}, "those_edges_as_the_layer_of_defects_shifts_them_eV": {"valence": -3.24, "conduction": 1.2}, "peaks_that_it_adds_in_that_gap": "none found", "bader_electrons_gained_by_the_electrode": -0.05, "bader_charges": {"Si314": 3.31, "O169": -1.51, "O168": -1.53, "O304": -1.54, "O294": -1.53}, "their_changes_from_the_clean_stack": {"O169": -0.26, "O168": -0.17, "O304": -0.21, "O294": -0.19}, "spin_on_the_near_atoms_muB": 0.0, "shift_of_the_oxide's_bands_eV_by_distance_from_that_interface": {"5 Å": -0.11, "7 Å": -0.05, "10 Å": -0.08, "13 Å": -0.03, "16 Å": -0.01}}, "PBEsol": {"oxide_edges_nearest_the_defect_in_the_clean_stack_eV": {"valence": -2.8, "conduction": 1.09}, "those_edges_as_the_layer_of_defects_shifts_them_eV": {"valence": -2.9, "conduction": 0.99}, "peaks_that_it_adds_in_that_gap": "none found", "bader_electrons_gained_by_the_electrode": -0.07, "bader_charges": {"Si314": 3.21, "O169": -1.46, "O168": -1.48, "O304": -1.49, "O294": -1.48}, "their_changes_from_the_clean_stack": {"O169": -0.26, "O168": -0.18, "O304": -0.21, "O294": -0.19}, "spin_on_the_near_atoms_muB": 0.0, "shift_of_the_oxide's_bands_eV_by_distance_from_that_interface": {"5 Å": -0.1, "7 Å": -0.05, "10 Å": -0.08, "13 Å": -0.03, "16 Å": -0.02}}}, "run_times": ["search of the defect's forms with the learned potential PET-MAD (313 atoms): 217 s on 16 vCPUs (AMD EPYC).", "relaxation with r²SCAN, 5 runs (313 atoms): 172 to 2,910 s each on 32 vCPUs (AMD EPYC, Intel Xeon).", "single point with r²SCAN, 4 runs (313 atoms): 462 to 2,552 s each on 32 vCPUs (AMD EPYC, AMD EPYC 9755, Intel Xeon).", "relaxations with a learned potential, and not DFT (313 atoms): 11 s on one shared H100.", "single point with HSE06 (313 atoms): 318 s on one H200.", "single point with HSE06 (313 atoms): 421 s on one H100.", "single point with LAK, 2 runs (313 atoms): 1,444 to 6,690 s each on 32 vCPUs (AMD EPYC, AMD EPYC 9755).", "single point with PBEsol, 2 runs (313 atoms): 758 to 1,918 s each on 32 vCPUs (AMD EPYC, Intel Xeon)."]}